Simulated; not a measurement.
{"formula": "CaYZn", "space_group": "I4mm", "property": "plasma frequency and Fermi velocity", "method": {"name": "r²SCAN", "program": "The DFT code and BoltzTraP2 26.3.1", "known_error": "In our tests on 28 metals, its plasma frequencies missed the measured ones by 13% in the median and were mostly too high, most of all in the magnets Fe and FeSn, at 1.7 and 2.6 times the measured."}, "notes": ["BoltzTraP2 interpolated the bands from 244 irreducible k-points. The sums over the Fermi surface are at 300 K, without spin–orbit coupling. The plasma frequency is Drude's, unscreened. All electrons are taken to have one mean free path λ, which isn't calculated. Correlations that make electrons heavier are left out."], "structure": {"cell": {"a": 3.606, "c": 13.032}, "sites": [["Ca", "2a", 0, 0, 0], ["Y", "2a", 0, 0, 0.2711], ["Zn", "2a", 0, 0, 0.6474]], "relaxed_in": "r²SCAN", "starting_structure": "a calculated one from the Alexandria database"}, "values": {"plasma_frequency_eV": 2.99, "rms_fermi_velocity_1e5_m_per_s": 3.44, "resistivity_times_mean_free_path_1e-16_ohm_m2": 19.7, "lowest_plasma_frequency_eV": 2.99, "highest_plasma_frequency_eV": 3.0, "resistivity_times_mean_free_path_along_best_axis_1e-16_ohm_m2": 17.8, "resistivity_times_mean_free_path_along_worst_axis_1e-16_ohm_m2": 20.7}, "ground_state": {"method": "r²SCAN", "program": "dft", "energy_above_hull_meV_per_atom": 75, "magnetic_order": "none"}, "notes_on_the_results": {"notes": ["The plasma frequency is 2.99 eV in the ab plane and 3.00 along c, with a root mean square of 2.99. On their own k-mesh, these sums have 0.82 states per eV and atom at the Fermi level.", "The resistivity times λ is 20.7 × 10⁻¹⁶ Ω m² in the ab plane and 17.8 along c, with a harmonic mean of 19.7."]}, "run_times": {"this_property": ["r²SCAN single point with band energies, 3 runs (3 atoms, 512 k-points): from 9 s (bands at 244 k-points) to 18 s (bands at 320 k-points) on 4 vCPUs (AMD EPYC), summing to 37 s.", "BoltzTraP2, band interpolation and Boltzmann transport, 2 runs (3 atoms, 3 bands): 6 s (100 irreducible k-points) and 6 s (244 irreducible k-points) on 4 vCPUs (AMD EPYC).", "Together these used 3.3 vCPU-minutes."]}}